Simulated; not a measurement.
{"formula": "CsBC4N4", "space_group": "I4_1/a", "property": "orbital make-up of the electronic states", "method": {"name": "r²SCAN, with Löwdin's projections of the states", "program": "our DFT code", "known_error": "In our tests on 61 crystals, our DFT code and VASP agreed within 0.05 eV on a centre and 1 point on a share nine times in ten, but another choice of orbitals often changes a share by 10 to 60% of itself, and typically moves a centre by 0.1 eV, or by 0.3 for an early metal's d and 0.7 for a metal's p."}, "notes": ["Our DFT code projects the states on free atoms' orbitals, made orthogonal by Löwdin's method, and our own script averages over energy, so counts and shares are approximate.", "A shell's centre is the mean energy of the middle 80% of its filled states, over all its element's atoms, and its marks are the means around their 10% and 90% points. Its count includes its share of the bonds, so a formally empty shell has one too.", "What a shell has below the lowest energy that is counted, as in the 2s bands of N, O and F, is left out, so its count can be short.", "Energies are from the valence-band top, and states are counted down to −12 eV, or −17 for Cs 5p. A shell may have gaps between its marks, so its centre is a mean and needn't be a level. Weight in a distant band can pull a mark far out, and the centre too.", "The shares of the highest filled and the lowest empty state are means over any states that are degenerate with them. Those within 0.3 eV can differ, since a flatter band nearby can outweigh that state.", "The rest of the states lies in shells that aren't named, such as most elements' outer s, or in no orbital, as between the atoms. Most metals' empty p shells aren't projected on, so their neighbours' counts and shares take in part of that weight.", "The empty d shell of Cs isn't projected on, so the other atoms' shares take in part of that weight.", "These states are calculated without spin–orbit coupling, which would split Cs 5p.", "The remaining notes are on the crystal's structure and ground state.", "The gap in r²SCAN is typically 20 to 30% too narrow, by our tests."], "structure": {"origin_choice": 2, "cell": {"a": 7.343, "c": 15.198}, "sites": [["Cs", "4a", 0, 0.25, 0.125], ["B", "4b", 0, 0.25, 0.625], ["C", "16f", 0.1082, 0.109, 0.6843], ["N", "16f", 0.1887, 0.0052, 0.726]], "relaxed_in": "r²SCAN", "starting_structure": "a measured one from the Crystallography Open Database"}, "values": {"filled_shells": {"Cs 5p": {"electrons_per_atom": 6.0, "centre_eV": -4.12, "lower_mark_eV": -4.3, "upper_mark_eV": -3.3}, "B 2p": {"electrons_per_atom": 2.3, "centre_eV": -4.51, "lower_mark_eV": -5.0, "upper_mark_eV": -0.8}, "C 2p": {"electrons_per_atom": 2.5, "centre_eV": -1.77, "lower_mark_eV": -7.2, "upper_mark_eV": -0.2}, "N 2p": {"electrons_per_atom": 3.5, "centre_eV": -0.8, "lower_mark_eV": -1.9, "upper_mark_eV": -0.1}}, "shares_within_0.3_eV_of_the_valence_band_top_percent": {"N 2p": 58, "C 2p": 33, "B 2p": 2, "the rest": 7}, "shares_within_0.3_eV_of_the_conduction_band_bottom_percent": {"C 2p": 41, "N 2p": 39, "B 2p": 5, "the rest": 16}, "shares_of_the_highest_filled_state_percent": {"N 2p": 58, "C 2p": 31, "B 2p": 3, "the rest": 8}, "shares_of_the_lowest_empty_state_percent": {"C 2p": 41, "N 2p": 37, "B 2p": 5, "the rest": 17}}, "ground_state": {"method": "r²SCAN", "program": "our DFT code", "energy_above_hull_meV_per_atom": 385, "magnetic_order": "none"}, "notes_on_the_results": {"notes": ["The highest energy at which Cs 5p holds most of the states is −4.05 eV, and the next band begins 2.30 eV above that."]}, "run_times": {"this_property": ["Our DFT code, r²SCAN single point with density of states (20 atoms, 4×4×4 k-mesh, 9×9×9 k-mesh for the density of states): 25 s on 16 vCPUs (AMD EPYC)."]}}